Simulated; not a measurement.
{"formula": "NbVS5", "space_group": "P2_1/m", "property": "relaxed structure and formation energy", "method": {"name": "r²SCAN+rVV10", "program": "dft", "known_error": "On layered crystals in our tests, it missed measured formation enthalpies by 0.08 eV per atom and volumes by 1.9% on average. Its competing phases and elements may have used any of our builds. Put on one zero, their energies agreed within 0.13 meV per atom in nine of ten, but about one magnetic run in fifty ended in another state."}, "notes": ["The hull is built from a list of measured and predicted phases of these elements, in the same method. Most of those were relaxed by a learned potential and then loosely by DFT, which in a few left the potential's cell as it was.", "In our tests the cohesive energies of 22 transition metals missed by 0.4 eV per atom on average, and a compound carries its elements' errors in proportion.", "The states at the Fermi level are averaged over about 0.1 eV.", "A label such as S1 counts that element's sites, in the structure's order.", "The formation energy is relative to bcc Nb, bcc V and orthorhombic S₈.", "Our list of phases has no other structure of this formula, so none was compared.", "Without a U, r²SCAN+rVV10 can turn an insulating sulfide or selenide with moments into a metal, as r²SCAN did GaV₄S₈ in our tests, though most such metals had no gap in HSE06 either.", "r²SCAN+rVV10 can give a metal moments that are too large, or that the real one lacks, and can choose the wrong order."], "caution": "Some of these results are doubtful; see the notes after them.", "values": {"formation_energy_eV_per_atom": -1.025, "energy_above_hull_meV_per_atom": 0, "cohesive_energy_eV_per_atom": 4.89, "band_gap_eV": 0.0, "states_at_fermi_level_per_eV_per_atom": 0.27, "unenhanced_sommerfeld_coefficient_mJ_per_K2_per_mol_of_atoms": 0.64, "density_g_per_cm3": 3.82, "volume_Å3_per_atom": 18.9, "magnetic_order": "ferromagnetic", "kind_of_order_is_decided_in_this_method": false, "net_moment_μB_per_formula_unit": 1.51, "dimensions_of_bonding": 2, "is_polar": false, "nearest_neighbours_Å": {"S–S": 2.05, "V–S": 2.28, "Nb–S": 2.5}, "neighbours": {"Nb": "8 S at 2.50 to 2.61 Å", "V": "6 S (1 at 2.28, 4 at 2.40 and 1 at 2.51 Å) and 2 V at 3.08 Å [VS₆ octahedron, uneven bonds, angles 80 to 98°]", "S1": "2 V at 2.40 Å and 1 Nb at 2.57 Å", "S2 and S3": "1 S at 2.05 Å and 2 Nb at 2.52 to 2.53 Å", "S4": "3 V (1 at 2.28 and 2 at 2.40 Å)", "S5": "3 Nb (2 at 2.50 and 1 at 2.61 Å) and 1 V at 2.51 Å"}, "shortest_distances_of_other_pairs_Å": {"Nb–Nb": 3.35, "Nb–V": 3.85}, "lowest_mixture_of_other_formulas": [{"formula": "Nb5V3S20", "space_group": "Cm", "share_of_atoms": 0.8, "formation_energy_eV_per_atom": -1.043, "structure_is_from": "the Materials Project"}, {"formula": "VS4", "space_group": "C2/c", "share_of_atoms": 0.107, "formation_energy_eV_per_atom": -0.661, "structure_is_from": "the Materials Project"}, {"formula": "V5S8", "space_group": "C2/m", "share_of_atoms": 0.093, "formation_energy_eV_per_atom": -1.218, "structure_is_from": "the Materials Project"}], "energy_above_that_mixture_meV_per_atom": -6}, "structure": {"cell": {"a": 8.802, "b": 3.348, "c": 9.905, "beta": 114.95}, "sites": [["Nb", "2e", 0.2225, 0.25, 0.1373], ["V", "2e", 0.9339, 0.25, 0.5942], ["S", "2e", 0.2632, 0.25, 0.4103], ["S", "2e", 0.5412, 0.25, 0.7545], ["S", "2e", 0.6584, 0.25, 0.9825], ["S", "2e", 0.8523, 0.25, 0.3427], ["S", "2e", 0.9891, 0.25, 0.8647]], "relaxed_in": "r²SCAN+rVV10", "before_relaxation": {"source": "a guess, made by putting other elements into another crystal's structure, and relaxing or resizing it with learned potentials", "space_group": "P2_1/m", "cell": {"a": 9.315, "b": 3.354, "c": 9.919, "beta": 112.82}, "sites": [["Nb", "2e", 0.2077, 0.25, 0.1326], ["V", "2e", 0.942, 0.25, 0.597], ["S", "2e", 0.2436, 0.25, 0.4047], ["S", "2e", 0.5731, 0.25, 0.7625], ["S", "2e", 0.6709, 0.25, 0.9848], ["S", "2e", 0.8603, 0.25, 0.3482], ["S", "2e", 0.9914, 0.25, 0.8647]]}}, "notes_on_the_results": {"notes": ["DFT reaches this structure both by itself and after a learned potential has taken the relaxation's first steps. No distortion of lower symmetry was looked for, except any that an order of spins or orbitals brings, so the crystal may be unstable against one.", "Through its 8 S, Nb shares faces with 2 Nb, edges with 2 Nb and 2 V, and a corner with 1 V. Through its 6 S, V shares edges with 2 Nb and 4 V, and a corner with 1 Nb.", "The strongest bonds, judged by their lengths, form layers, and the shortest contact between those is S–S at 3.25 Å.", "The magnetic order is undecided, since the lowest states are too close to rank with confidence.", "Its electrons could fill whole bands, but these overlap the next by at least 1.01 eV."]}, "run_times": {"relaxation_and_ground_state": ["The learned potential PET-OMat, first guess at the structure, which DFT may not use (14 atoms): 12 s on 4 vCPUs (AMD EPYC).", "r²SCAN+rVV10 single point, 2 runs (14 atoms, 40 k-points, spin-polarised): 17 to 19 s each on 4 vCPUs (AMD EPYC).", "r²SCAN+rVV10 single point, 17 runs (light settings): from 8 s (14 atoms, 140 k-points) to 56 s (56 atoms, 36 k-points, spin-polarised) on 16 vCPUs, summing to 4.9 min.", "r²SCAN+rVV10 relaxation, 10 runs (spin-polarised): from 11 s (14 atoms, 60 k-points, 2 steps) to 6.1 min (56 atoms, 100 k-points, 5 steps) on 16 vCPUs (AMD EPYC), summing to 14 min.", "r²SCAN+rVV10 single point, 3 runs (spin-polarised, light settings): from 26 s (14 atoms, 120 k-points) to 52 s (28 atoms, 72 k-points) on 16 vCPUs (AMD EPYC), summing to 2.0 min.", "r²SCAN+rVV10 single point with band energies (14 atoms, 320 k-points, bands at 248 k-points, spin-polarised): 28 s on 16 vCPUs (AMD EPYC).", "Together these used 5.6 vCPU-hours."]}}